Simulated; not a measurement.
{"formula": "Ta", "space_group": "Im-3m", "property": "dilute substitutional solute", "of": {"solute": "Sb"}, "method": {"name": "r²SCAN supercell, relaxed in a fixed cell and corrected for its strain", "program": "dft", "known_error": "In pure non-magnetic metals, plain r²SCAN missed 22 measured heats of solution by 0.13 eV on average and up to 0.5, 32 changes of volume by 0.6 Å³ and up to 3.8, with transition metals' the worst, and 18 bindings with a vacancy by 0.07 eV and up to 0.2, and all three heats at saturation were 0.3 to 0.7 eV too high."}, "notes": ["One atom of Sb took the place of one of Ta in a supercell of 54 atoms that repeats every 9.9 Å, and the atoms were relaxed in the fixed cell.", "No site between the atoms was calculated. Each relaxation kept its starting symmetry, so a lower form with less would have been missed. Zero-point motion and the entropy of vibrations are left out.", "The values leave out spin–orbit coupling.", "The remaining notes are on the crystal's structure and ground state.", "A real form can lie above another if it is made at high pressure or temperature. DFT can also misrank two forms, as r²SCAN puts rutile above anatase, and hcp Co above bcc."], "caution": "The crystal's structure or ground state is in some doubt; see the notes after the results.", "structure": {"cell": {"a": 3.305}, "sites": [["Ta", "2a", 0, 0, 0]], "relaxed_in": "r²SCAN", "starting_structure": "a measured one from the Crystallography Open Database"}, "values": {"replaces": "Ta", "heat_of_solution_from_its_element_eV": -0.46, "heat_of_solution_at_saturation_eV": 0.67, "change_of_volume_Å3_per_solute_atom": 2.4, "strongest_binding_with_a_neighbouring_vacancy_eV": 0.45}, "ground_state": {"method": "r²SCAN", "program": "dft", "energy_above_hull_meV_per_atom": 9, "magnetic_order": "none"}, "notes_on_the_results": {"notes": ["Its heat of solution is −0.46 eV, counted from rhombohedral Sb (space group R-3m), so dissolving it gives off heat. At saturation the heat is 0.67 eV, with a chemical potential, counted from the element at 0 K, of −1.12 eV for Sb, in equilibrium with solid Ta₁₅Sb from our own calculations. The higher that is, the less dissolves.", "Relaxing moves the nearest atoms: 14 Ta by 0.04 Å outwards on average. By the cell's stress and the host's bulk modulus, each atom of Sb would swell the crystal by 2.4 Å³, or 13% of a mean atom's volume. No moment was put on the solute.", "Its binding energy with a vacancy of Ta at 2.86 Å is 0.45 eV, so they attract. There the Sb moves 0.12 Å towards the empty site. With other neighbours it is 0.32 eV for Ta at 3.30 Å. Each is counted from the solute and the vacancy in cells of their own, with every cell corrected for its strain.", "The remaining notes are on the crystal's structure and ground state.", "The crystal lies 9 meV per atom above another structure of this formula, a measured one (COD 2105715) in space group P-42_1m."]}, "run_times": {"this_property": ["Choice of a supercell: 4 s on 16 vCPUs (Intel Xeon).", "r²SCAN single point, 3 runs (1 atom, 6,912 k-points): 4 to 5 s each on 4 vCPUs (AMD EPYC), summing to 14 s.", "r²SCAN single point, 8 runs: from 19 s (54 atoms, 3×3×3 k-mesh, spin-polarised) to 90 s (53 atoms, 128 k-points) on 16 vCPUs (AMD EPYC), summing to 6.3 min.", "r²SCAN relaxation in a fixed cell, 8 runs (3×3×3 k-mesh): from 13 s (54 atoms, 3 steps) to 60 s (53 atoms, 8 steps) on 16 vCPUs (AMD EPYC), summing to 4.8 min.", "Together these used 3.0 vCPU-hours.", "Its runs, timed or not, include those on the perfect crystal, but not any shared ones behind its elements' energies and its competing phases."]}}